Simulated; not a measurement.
{"formula": "Ta2Co2Au", "space_group": "P4/mbm", "property": "relaxed structure and formation energy", "method": {"name": "r²SCAN", "program": "our DFT code", "known_error": "On magnetic metals in our tests, it missed measured formation enthalpies by 0.08 eV per atom and volumes by 2% on average. Its competing phases and elements may have used any of our builds. Put on one zero, their energies agreed within 0.13 meV per atom in nine of ten, but about one magnetic run in fifty ended in another state."}, "notes": ["A learned potential took the relaxation's first steps, and DFT finished it. No distortion of lower symmetry was looked for, except any that an order of spins or orbitals brings, so the crystal may be unstable against one.", "The values with spin–orbit coupling rest on a further run, with no atom moved and the spins started along c. All the others leave it out. In our tests on six compounds, our DFT code and VASP differed by 0.01 eV per atom on average in the coupling's effect on the formation energy.", "The hull is built from a list of measured and predicted phases of these elements, in the same method. Most of those were relaxed by a learned potential and then loosely by DFT, which in a few left the potential's cell as it was.", "In our tests the cohesive energies of 22 transition metals missed by 0.4 eV per atom on average, and a compound carries its elements' errors in proportion.", "The states at the Fermi level are averaged over about 0.1 eV.", "The formation energy is relative to bcc Ta, ferromagnetic fcc Co (lower in r²SCAN than its usual form) and fcc Au.", "Our list of phases has no other structure of this formula, so none was compared.", "r²SCAN puts the magnetic metals Cr, Fe and Co too low in energy beside many of their compounds, so one that has been made can seem unstable, most of all where that element is among its competing phases. In our tests, the formation energies of CoSb, Co₂P, Zr₂Co, HfCo₂, FeGe, FeSi and Cr₃Si lay about 0.1 to 0.2 eV per atom above measured ones, but those of Pt's alloys with Cr or Fe (CrPt₃, FePt, FePt₃ and Fe₃Pt) lay about as far below.", "r²SCAN can give a metal moments that are too large, or that the real one lacks, and can choose the wrong order."], "values": {"formation_energy_eV_per_atom": -0.135, "energy_above_hull_meV_per_atom": 31, "cohesive_energy_eV_per_atom": 5.89, "band_gap_eV": 0.0, "states_at_fermi_level_per_eV_per_atom": 0.59, "unenhanced_sommerfeld_coefficient_mJ_per_K2_per_mol_of_atoms": 1.39, "density_g_per_cm3": 15.38, "volume_Å3_per_atom": 14.62, "magnetic_order": "antiferromagnetic", "kind_of_order_is_decided_in_this_method": true, "net_moment_μB_per_formula_unit": 0.0, "formation_energy_with_spin_orbit_eV_per_atom": -0.154, "band_gap_with_spin_orbit_eV": 0.0, "states_at_fermi_level_with_spin_orbit_per_eV_per_atom": 0.59, "dimensions_of_bonding": 3, "is_polar": false, "nearest_neighbours_Å": {"Ta–Co": 2.5, "Co–Au": 2.73}, "neighbours": {"Ta": "6 Co (2 at 2.50 and 4 at 2.57 Å), 4 Au at 3.00 Å and 2 Ta at 3.02 Å", "Co": "6 Ta (2 at 2.50 and 4 at 2.57 Å), 1 Co at 2.56 Å and 2 Au at 2.73 Å", "Au": "4 Co at 2.73 Å, 8 Ta at 3.00 Å and 2 Au at 3.02 Å"}, "lowest_mixture_of_other_formulas": [{"formula": "TaCo", "space_group": "Pm-3m", "share_of_atoms": 0.8, "formation_energy_eV_per_atom": -0.207, "structure_is_from": "the Materials Project"}, {"formula": "Au", "share_of_atoms": 0.2}], "energy_above_that_mixture_meV_per_atom": 31}, "structure": {"cell": {"a": 6.954, "c": 3.022}, "sites": [["Ta", "4g", 0.1667, 0.6667, 0], ["Co", "4h", 0.3697, 0.8697, 0.5], ["Au", "2b", 0, 0, 0.5]], "relaxed_in": "r²SCAN", "before_relaxation": {"source": "a calculated one from the Open Quantum Materials Database", "space_group": "P4/mbm", "cell": {"a": 6.934, "c": 3.067}, "sites": [["Ta", "4g", 0.1676, 0.6676, 0], ["Co", "4h", 0.3714, 0.8714, 0.5], ["Au", "2b", 0, 0, 0.5]]}}, "run_times": {"relaxation_and_ground_state": ["The learned potential PET-OMat, first guess at the structure, which DFT may not use (10 atoms): 9 s on 4 vCPUs (Intel Xeon).", "Our DFT code, r²SCAN single point, 9 runs (10 atoms): from 10 s (288 k-points, light settings) to 39 s (288 k-points, spin-polarised, light settings) on 4 vCPUs (AMD EPYC), summing to 3.7 min.", "Our DFT code, r²SCAN single point, 8 runs (spin-polarised): from 14 s to 24 s (both of those: 20 atoms, 144 k-points, light settings) on 16 vCPUs (AMD EPYC), summing to 2.4 min.", "Our DFT code, r²SCAN relaxation, 4 runs (10 atoms, spin-polarised): from 17 s (252 k-points, 6 steps) to 23 s (550 k-points, 4 steps) on 16 vCPUs (AMD EPYC), summing to 83 s.", "Our DFT code, r²SCAN single point with band energies (10 atoms, 550 k-points, bands at 262 k-points, spin-polarised): 31 s on 16 vCPUs (AMD EPYC).", "Our DFT code, r²SCAN single point with density of states (10 atoms, 250 k-points, 2,000-point k-mesh for the density of states, spin-polarised): 17 s on 16 vCPUs (AMD EPYC).", "Our DFT code, r²SCAN+SOC single point with density of states (10 atoms, 250 k-points, 2,000-point k-mesh for the density of states): 53 s on 16 vCPUs (AMD EPYC).", "Together these used 1.7 vCPU-hours."]}}